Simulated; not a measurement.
{"formula": "BaSrSn", "space_group": "Pnma", "property": "dielectric response", "method": {"name": "r²SCAN perturbation theory, at 0 K", "program": "dft", "known_error": "In our tests against measurements, in r²SCAN, electronic permittivities of main-group and closed-shell compounds were typically 4% too high (65 crystals), and static ones from 20 to 40 were 16% off (20, mostly measured at room temperature)."}, "notes": ["In our tests on crystals that have gaps under 1.5 eV and no Pb or Bi, the electronic permittivity was up to 40% off.", "The indices and the reflectance, at normal incidence, hold well below the gap and above the vibrations, and the polarisability is by Clausius and Mossotti's relation. A single permittivity is a mean over directions, and the single index and the reflectance follow from the mean electronic permittivity. The principal indices are listed lowest first, and the birefringence is their spread.", "Tensors have x along a and y in the plane of a and b, and a Born tensor is that of the atom at its site's listed position, with a row for each direction of the field.", "The listed frequencies are harmonic, at Γ and transverse, with each degenerate set given once. Stability away from Γ wasn't calculated.", "The values leave out spin–orbit coupling."], "caution": "Some of these results are doubtful; see the notes after them.", "structure": {"cell": {"a": 8.239, "b": 5.645, "c": 10.618}, "sites": [["Ba", "4c", 0.1676, 0.25, 0.0782], ["Sr", "4c", 0.0168, 0.25, 0.6801], ["Sn", "4c", 0.2336, 0.25, 0.3985]], "relaxed_in": "r²SCAN", "starting_structure": "a calculated one from the Open Quantum Materials Database"}, "values": {"static_permittivity": 26.8, "electronic_permittivity": 15.8, "ionic_permittivity": 11.0, "refractive_index": 3.98, "principal_refractive_indices": [3.928, 3.992, 4.02], "birefringence": 0.092, "reflectance_below_the_gap": 0.358, "electronic_polarisability_Å3_per_formula_unit": 24.5, "static_permittivity_tensor": [[28.6, 0, 0], [0, 25.9, 0], [0, 0, 25.9]], "electronic_permittivity_tensor": [[15.9, 0, 0], [0, 15.4, 0], [0, 0, 16.2]], "born_charges_e": [{"site": "Ba", "mean": 1.68, "tensor": [[1.93, 0, -0.34], [0, 1.42, 0], [-0.24, 0, 1.69]]}, {"site": "Sr", "mean": 2.24, "tensor": [[1.85, 0, -0.06], [0, 2.59, 0], [0.05, 0, 2.27]]}, {"site": "Sn", "mean": -3.92, "tensor": [[-3.78, 0, 0.16], [0, -4.01, 0], [-0.15, 0, -3.96]]}], "infrared_active_frequencies_cm-1": [43, 54, 78, 78, 82, 87, 91, 98, 107, 114, 114, 118], "permittivity_that_each_adds": [0.62, 1.07, 0.05, 0.09, 2.81, 2.62, 1.48, 0.24, 0.88, 0.0, 0.81, 0.29], "other_optical_frequencies_cm-1": [34, 46, 47, 55, 56, 60, 67, 73, 77, 78, 79, 81, 81, 97, 99, 103, 109, 112, 117, 118, 122], "highest_polar_longitudinal_frequency_cm-1": 130}, "ground_state": {"method": "r²SCAN", "program": "dft", "energy_above_hull_meV_per_atom": 73, "magnetic_order": "none"}, "notes_on_the_results": {"notes": ["The k-mesh may be coarse for the vibrations. It wasn't refined further, since a small error in their forces would change the static permittivity by under 4%.", "The least direct gap is only 0.51 eV in r²SCAN, whose gaps are usually too narrow, so the electronic permittivity and the figures that grow with it may be too large. In our tests r²SCAN's ε∞ was 7% above measurement in GaAs, but 29% in Cu₂O, whose band edge has d states.", "Of the 11.0 that the ions add to the mean permittivity, 2.81 comes from the vibration at 82 cm⁻¹ (kinetic energy 49% Sn, 38% Ba and 13% Sr), 2.62 from that at 87 cm⁻¹ (71% Sr and 24% Sn) and 1.48 from that at 91 cm⁻¹ (59% Sr, 21% Ba and 20% Sn). The lowest vibration that adds 0.1 or more is at 43 cm⁻¹ (57% Ba, 29% Sn and 14% Sr), and adds 0.62. The polar vibrations' mean frequency, weighted by what each adds and taken over inverse squares, is 77 cm⁻¹.", "The lowest optical vibration's kinetic energy is 47% Sn, 28% Sr and 25% Ba, and the highest one's 36% Sr, 34% Ba and 30% Sn.", "The structure's symmetry forbids piezoelectricity.", "The remaining notes are on the crystal's structure and ground state.", "The crystal lies 73 meV per atom above another structure of this formula, one built by analogy with a form of BaCaSn, in space group Pnma too but with its atoms arranged differently.", "In r²SCAN, a gap as narrow as this crystal's is often half the real one, or less."]}, "run_times": {"this_property": ["r²SCAN DFPT Γ-point phonons, permittivity and Born charges with their ground state (12 atoms, 90 k-points, further k-points of its own for the field's response): 82 s on 16 vCPUs (AMD EPYC)."]}}